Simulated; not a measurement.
{"formula": "LiBaUN3", "space_group": "P2_1/m", "property": "orbital make-up of the electronic states", "method": {"name": "r²SCAN, with Löwdin's projections of the states", "program": "our DFT code", "known_error": "In our tests on 61 crystals, our DFT code and VASP agreed within 0.05 eV on a centre and 1 point on a share nine times in ten, but another choice of orbitals often changes a share by 10 to 60% of itself, and typically moves a centre by 0.1 eV, or by 0.3 for an early metal's d and 0.7 for a metal's p."}, "notes": ["Our DFT code projects the states on free atoms' orbitals, made orthogonal by Löwdin's method, and our own script averages over energy, so counts and shares are approximate.", "A shell's centre is the mean energy of the middle 80% of its filled states, over all its element's atoms, and its marks are the means around their 10% and 90% points. Its count includes its share of the bonds, so a formally empty shell has one too.", "What a shell has below the lowest energy that is counted, as in the 2s bands of N, O and F, is left out, so its count can be short.", "Energies are from the valence-band top, and states are counted down to −12 eV, or −17 for Ba 5p. A shell may have gaps between its marks, so its centre is a mean and needn't be a level. Weight in a distant band can pull a mark far out, and the centre too.", "In reality the 5f states of U are much changed by spin–orbit coupling and by correlation, which are left out, so their figures are only a rough guide.", "The shares of the highest filled and the lowest empty state are means over any states that are degenerate with them. Those within 0.3 eV can differ, since a flatter band nearby can outweigh that state.", "The rest of the states lies in shells that aren't named, such as most elements' outer s, or in no orbital, as between the atoms. Most metals' empty p shells aren't projected on, so their neighbours' counts and shares take in part of that weight.", "The empty d shell of Ba is projected on for the shares, and not for the counts.", "The d shells of Ba and U are wide enough to take in part of the neighbours' states, so their weight in the filled states can be too high.", "These states are calculated without spin–orbit coupling, which would split Ba 5p.", "The remaining notes are on the crystal's structure and ground state.", "In our tests against measurement, r²SCAN bound U₂N₃ too strongly, by 0.12 to 0.15 eV per atom, though it had UN's formation energy right.", "The gap in r²SCAN is typically 20 to 30% too narrow, by our tests.", "With spin–orbit coupling a gap in r²SCAN is usually too narrow, so it needn't be nearer the real one than the gap without."], "structure": {"cell": {"a": 7.413, "b": 3.633, "c": 7.481, "beta": 107.86}, "sites": [["Li", "2e", 0.0922, 0.25, 0.0731], ["Ba", "2e", 0.7529, 0.25, 0.2095], ["U", "2e", 0.6587, 0.25, 0.6812], ["N", "2e", 0.3676, 0.25, 0.1514], ["N", "2e", 0.3701, 0.25, 0.5406], ["N", "2e", 0.9366, 0.25, 0.8028]], "relaxed_in": "r²SCAN", "starting_structure": "a calculated one from the Alexandria database"}, "values": {"filled_shells": {"Ba 5p": {"electrons_per_atom": 5.9, "centre_eV": -12.71, "lower_mark_eV": -13.6, "upper_mark_eV": -11.5}, "U 6d": {"electrons_per_atom": 2.1, "centre_eV": -3.03, "lower_mark_eV": -6.7, "upper_mark_eV": -1.5}, "U 5f": {"electrons_per_atom": 2.7, "centre_eV": -1.64, "lower_mark_eV": -3.5, "upper_mark_eV": -0.7}, "N 2p": {"electrons_per_atom": 4.0, "centre_eV": -2.1, "lower_mark_eV": -3.5, "upper_mark_eV": -0.8}}, "shares_within_0.3_eV_of_the_valence_band_top_percent": {"N 2p": 63, "U 5f": 20, "Ba 5d": 6, "U 6d": 1, "the rest": 10}, "shares_within_0.3_eV_of_the_conduction_band_bottom_percent": {"U 5f": 90, "Ba 5d": 5, "U 6d": 2, "N 2p": 2, "the rest": 1}, "shares_of_the_highest_filled_state_percent": {"N 2p": 64, "U 5f": 21, "Ba 5d": 5, "the rest": 10}, "shares_of_the_lowest_empty_state_percent": {"U 5f": 87, "Ba 5d": 8, "N 2p": 2, "U 6d": 1, "the rest": 2}}, "ground_state": {"method": "r²SCAN", "program": "our DFT code", "energy_above_hull_meV_per_atom": 61, "magnetic_order": "none"}, "notes_on_the_results": {"notes": ["The highest energy at which Ba 5p holds most of the states is −12.15 eV, with no empty range between that and the next filled states.", "The remaining notes are on the crystal's structure and ground state.", "The crystal lies 61 meV per atom above another structure of this formula, one from our own calculations in space group Cmcm."]}, "run_times": {"this_property": ["Our DFT code, r²SCAN single point with density of states, 2 runs (12 atoms, 112 k-points, 960-point k-mesh for the density of states): 31 to 45 s each on 16 vCPUs (Intel Xeon).", "Of these, the runs added for the analysis of the shells (methods run: r²SCAN) used 12 vCPU-minutes.", "Of these, the runs added for the analysis of the band edges (methods run: r²SCAN) used 8.3 vCPU-minutes.", "A calculation may also rest on runs that weren't added for it."]}}